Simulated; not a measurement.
{"formula": "CsRbSnF4", "space_group": "I4mm", "property": "relaxed structure and formation energy", "method": {"name": "r²SCAN+rVV10", "program": "dft", "known_error": "On layered crystals in our tests, it missed measured formation enthalpies by 0.08 eV per atom and volumes by 1.9% on average; but in 131 F-rich crystals, r²SCAN+rVV10, mostly without a U, made every volume smaller than the measured one, by 6% on average. Its competing phases and elements may have used any of our builds. Put on one zero, their energies agreed within 0.13 meV per atom in nine of ten, but about one magnetic run in fifty ended in another state."}, "notes": ["A learned potential took the relaxation's first steps, and DFT finished it. No distortion of lower symmetry was looked for, except any that an order of spins or orbitals brings, so the crystal may be unstable against one.", "The values with spin–orbit coupling rest on a further run, with no atom moved. All the others leave it out.", "The hull is built from a list of measured and predicted phases of these elements, in the same method. Most of those were relaxed by a learned potential and then loosely by DFT, which in a few left the potential's cell as it was.", "A label such as F1 counts that element's sites, in the structure's order.", "The formation energy is relative to bcc Cs, bcc Rb, grey Sn and F₂ molecules.", "Our list of phases has no other structure of this formula, so none was compared.", "The gap of a halide in r²SCAN+rVV10 is typically 25 to 35% too narrow, by our tests."], "values": {"formation_energy_eV_per_atom": -2.739, "energy_above_hull_meV_per_atom": 69, "cohesive_energy_eV_per_atom": 3.97, "band_gap_eV": 3.82, "gap_is_direct": false, "least_direct_gap_eV": 4.12, "density_g_per_cm3": 4.3, "volume_Å3_per_atom": 22.77, "magnetic_order": "none", "formation_energy_with_spin_orbit_eV_per_atom": -2.734, "band_gap_with_spin_orbit_eV": 3.81, "least_direct_gap_with_spin_orbit_eV": 4.07, "dimensions_of_bonding": 2, "is_polar": true, "nearest_neighbours_Å": {"Sn–F": 2.1, "Rb–F": 2.62, "Cs–F": 3.07}, "neighbours": {"Cs": "5 F (4 at 3.07 and 1 at 3.31 Å) [CsF₅ square pyramid]", "Rb": "9 F (1 at 2.62, 4 at 2.82 and 4 at 3.05 Å)", "Sn": "5 F (1 at 2.10 and 4 at 2.22 Å)", "F1": "1 Rb at 2.62 Å and 4 Cs at 3.07 Å", "F2": "1 Sn at 2.10 Å, 4 Rb at 3.05 Å and 1 Cs at 3.31 Å", "F3": "2 Sn at 2.22 Å (151° apart) and 2 Rb at 2.82 Å"}, "shortest_distances_of_other_pairs_Å": {"Rb–Sn": 3.86}, "lowest_mixture_of_other_formulas": [{"formula": "Cs2SnF6", "space_group": "P-3m1", "share_of_atoms": 0.643, "formation_energy_eV_per_atom": -3.072, "structure_is_from": "the Materials Project"}, {"formula": "RbF", "space_group": "Fm-3m", "share_of_atoms": 0.286, "formation_energy_eV_per_atom": -2.916, "structure_is_from": "the Materials Project"}, {"formula": "Sn", "share_of_atoms": 0.071}], "energy_above_that_mixture_meV_per_atom": 69}, "structure": {"cell": {"a": 4.298, "c": 17.26}, "sites": [["Cs", "2a", 0, 0, 0], ["Rb", "2a", 0, 0, 0.3237], ["Sn", "2a", 0, 0, 0.6862], ["F", "2a", 0, 0, 0.4758], ["F", "2a", 0, 0, 0.8081], ["F", "4b", 0, 0.5, 0.2179]], "relaxed_in": "r²SCAN+rVV10", "before_relaxation": {"source": "a calculated one from the Alexandria database", "space_group": "I4mm", "cell": {"a": 4.533, "c": 16.573}, "sites": [["Cs", "2a", 0, 0, 0], ["Rb", "2a", 0, 0, 0.3182], ["Sn", "2a", 0, 0, 0.6829], ["F", "2a", 0, 0, 0.4795], ["F", "2a", 0, 0, 0.8124], ["F", "4b", 0, 0.5, 0.2082]]}}, "notes_on_the_results": {"notes": ["Through its 5 F, Sn shares corners with 4 Sn (Sn–F–Sn 151°). That count leaves out Cs and Rb.", "The strongest bonds, judged by their lengths, form layers, and the shortest contact between those is Sn–F at 3.63 Å.", "No moments survive from a start with parallel spins.", "The band gap is indirect, from the zone-boundary point k = (0.5, 0.5, 0) to the zone-boundary point k = (0, 0, 1). The least direct gap lies at the zone-boundary point k = (0.5, 0.5, 0). Here k is in the reciprocal axes of the conventional cell."]}, "run_times": {"relaxation_and_ground_state": ["The learned potential PET-MAD, first guess at the structure, which DFT may not use (7 atoms): 16 s on 4 vCPUs (Intel Xeon).", "r²SCAN+rVV10 single point, 2 runs (7 atoms): 7 s (75 k-points) and 15 s (64 k-points, spin-polarised) on 4 vCPUs (Intel Xeon).", "r²SCAN+rVV10 relaxation (7 atoms, 64 k-points, 7 steps): 16 s on 4 vCPUs (Intel Xeon).", "r²SCAN+rVV10 relaxation (7 atoms, 243 k-points, 2 steps): 3 s on 16 vCPUs (AMD EPYC).", "r²SCAN+rVV10 single point with band energies, 2 runs (7 atoms, 64 k-points): 9 s (bands at 8 k-points) and 11 s (bands at 56 k-points) on 4 vCPUs (Intel Xeon).", "r²SCAN+rVV10+SOC single point with band energies (7 atoms, 75 k-points, bands at 9 k-points): 13 s on 4 vCPUs (Intel Xeon).", "Together these used 6.6 vCPU-minutes."]}}